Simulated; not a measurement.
{"formula": "Y3Rh9Sn3Si2", "space_group": "P-62m", "property": "Seebeck coefficient against doping and temperature", "of": {"carriers": "holes"}, "method": {"name": "Boltzmann equation at a constant relaxation time, on HSE06's bands with spin–orbit coupling, as our own script fitted them to its levels and r²SCAN's", "program": "The DFT code and BoltzTraP2 26.3.1", "known_error": "In our tests on five undoped semimetals at 300 K, it had the wrong sign in two, and missed the measured coefficients by 8 to 79 μV/K, while it gave another, Fe₂VAl, a false gap of about 1 eV. In later tests with the DFT code on ScAs and WSi₂, whose bands overlap by over 1 eV, it had the right signs, and missed their small coefficients by up to 7 μV/K. Our only test on a doped crystal whose bands overlap by over 0.1 eV in r²SCAN was Cu₃SbSe₄, which is really a semiconductor, and there it missed measured coefficients by up to 370 μV/K. Our checks add no k-points between the lines that a note describes, so a value can occasionally be off by several times what they show, above all where many bands cross near an edge, as in a supercell."}, "notes": ["Each mass is that of one parabolic band with as many holes and the same conductivity or Seebeck coefficient. Those are of the holes alone, and count the undoped crystal's own among them. The Seebeck mass is null where no such band was found.", "The values without an axis are for grains of all orientations side by side.", "While one sign of carrier conducts, the coefficient depends on how the relaxation time changes with energy, and not on its length. The second set of values has scattering in proportion to the density of states, which in doped crystals missed measurements by more, nearly always falling short, and sometimes had the wrong sign. Among undoped semimetals it had the measured sign in CoSi, NbP, NbAs, TaAs and ScAs, but on r²SCAN's bands not in Fe₂VAl.", "The highest power factor is sought among the dopings of 10¹⁷ to 10²¹ per cm³ that give the coefficient the carriers' own sign, and leave the Fermi level within 0.5 eV of the overlap.", "Doping only moves the Fermi level in the static crystal's bands, which is crude at 10²¹ per cm³. Phonon drag and polarons are left out, and whether the crystal can be so doped or so heated isn't calculated."], "caution": "Some of these results are doubtful; see the notes after them.", "values": {"net_doping_per_cm3": [1e+18, 1e+19, 1e+20, 1e+21], "seebeck_coefficient_microvolt_per_K": {"300 K": [-4, -4, -3, 2], "600 K": [-8, -8, -7, 5], "900 K": [-11, -11, -9, 6]}, "seebeck_coefficient_with_scattering_by_density_of_states_microvolt_per_K": {"300 K": [0, 0, 2, -1], "600 K": [1, 1, 1, -6], "900 K": [2, 2, 1, -10]}, "seebeck_coefficient_by_axis_microvolt_per_K": {"a": {"300 K": [5, 5, 6, 9], "600 K": [4, 4, 6, 23], "900 K": [4, 4, 7, 32]}, "c": {"300 K": [-6, -6, -5, 0], "600 K": [-11, -11, -10, 0], "900 K": [-15, -14, -13, -1]}}, "conductivity_over_relaxation_time_1e18_per_ohm_m_s": {"300 K": [140, 140, 140, 130], "600 K": [140, 140, 140, 140], "900 K": [140, 140, 140, 140]}, "conductivity_over_relaxation_time_by_axis_1e18_per_ohm_m_s": {"a": {"300 K": [39, 39, 39, 44], "600 K": [40, 40, 41, 46], "900 K": [44, 44, 44, 48]}, "c": {"300 K": [330, 330, 330, 320], "600 K": [340, 340, 340, 320], "900 K": [350, 350, 340, 330]}}, "undoped_seebeck_coefficient_microvolt_per_K": {"300 K": -4, "600 K": -8, "900 K": -11}, "undoped_seebeck_coefficient_with_scattering_by_density_of_states_microvolt_per_K": {"300 K": 0, "600 K": 1, "900 K": 2}, "undoped_seebeck_coefficient_by_axis_microvolt_per_K": {"a": {"300 K": 4, "600 K": 4, "900 K": 4}, "c": {"300 K": -6, "600 K": -11, "900 K": -15}}, "undoped_conductivity_over_relaxation_time_1e18_per_ohm_m_s": {"300 K": 140, "600 K": 140, "900 K": 140}, "undoped_conductivity_over_relaxation_time_by_axis_1e18_per_ohm_m_s": {"a": {"300 K": 39, "600 K": 40, "900 K": 44}, "c": {"300 K": 330, "600 K": 340, "900 K": 350}}, "undoped_carriers_of_each_sign_per_cm3": {"300 K": 4e+21, "600 K": 4e+21, "900 K": 4.1e+21}, "fermi_level_below_the_valence_band_top_eV": {"300 K": [1.09, 1.09, 1.1, 1.22], "600 K": [1.09, 1.09, 1.1, 1.22], "900 K": [1.09, 1.1, 1.11, 1.21]}, "conductivity_mass_in_electron_masses": {"300 K": [3.0, 3.0, 3.0, 3.1], "600 K": [2.8, 2.8, 2.9, 2.9], "900 K": [2.6, 2.6, 2.7, 2.7]}, "seebeck_mass_in_electron_masses": {"300 K": [null, null, null, 1.0], "600 K": [null, null, null, 1.3], "900 K": [null, null, 0.14, 1.3]}, "highest_power_factor_over_relaxation_time_1e10_W_per_m_K2_s": {"300 K": null, "600 K": null, "900 K": null}, "doping_at_that_power_factor_per_cm3": {"300 K": null, "600 K": null, "900 K": null}, "seebeck_coefficient_at_that_power_factor_microvolt_per_K": {"300 K": null, "600 K": null, "900 K": null}, "overlap_of_these_bands_eV": 2.21}, "structure": {"cell": {"a": 9.755, "c": 3.484}, "sites": [["Y", "3f", 0.3989, 0, 0], ["Rh", "3g", 0.1636, 0, 0.5], ["Rh", "6k", 0.1847, 0.7018, 0.5], ["Sn", "3f", 0.7596, 0, 0], ["Si", "2c", "1/3", "2/3", 0]], "relaxed_in": "r²SCAN", "starting_structure": "a calculated one from the Materials Cloud three-dimensional crystals database, as copied in the data set Massive Atomic Diversity"}, "ground_state": {"method": "r²SCAN", "program": "dft", "energy_above_hull_meV_per_atom": 0, "magnetic_order": "none"}, "notes_on_the_results": {"notes": ["The bands are r²SCAN's, corrected by a fit to HSE06's own levels at 60 k-points. Near the edges the fit misses a point that is left out of it by about 22 meV, on average.", "The bands have an overlap of 2.21 eV, against an overlap of 1.65 eV in r²SCAN with spin–orbit coupling. A narrow gap or an overlap can change much with the method, and these results with it. HSE06 was made self-consistent on a thin k-mesh, which can widen a narrow gap by about 0.05 eV.", "Within 0.3 eV of their top, the valence bands have maxima at a point near k = (0.46, 0.08, 0.16) (6 valleys, in one spin–orbit branch), at a point near k = (0.48, 0.04, 0.16) (6 valleys, in one spin–orbit branch, 0.02 eV lower) and at a point near k = (0.33, 0.33, 0.1) (4 valleys, 0.06 eV lower). Here k is in the reciprocal axes of the conventional cell. Valleys with a barrier of under 15 meV between them count as one. Where the coupling parts the spins, a valley that is named for a point may lie beside it. Where two bands cross, the interpolation can make the crossing look like a valley.", "The sums count the calculated bands' states within 1.2 eV of the band edges, with BoltzTraP2's limit on the Fermi function's argument (fd._FD_XMAX) set to 60. For the second set, our script finds the mean squared velocity at each energy in bins of 0.005 meV, on up to eight randomly shifted k-meshes.", "BoltzTraP2 interpolated the bands from 1,469 k-points that symmetry leaves distinct, and misses further points in and around the overlap by about 2 meV. The crystal's lattice planes lie up to 8.4 Å apart, so each k-point near a band edge was put on a line of 16 across the zone, at right angles to those planes. As a check, the sums were repeated with lines of half as many, and on a coarser mesh of the interpolated bands, each time with other random shifts. That changes the given tables of Seebeck coefficients and conductivities by 2% or less, with a coefficient's size taken as at least 86 μV/K and at most 500. Any that it changes by over 5%, or doesn't give, is null, as is an axis's coefficient wherever its conductivity is. So is any mass or power factor that rests on one, or itself changes by over 10%, or whose best doping isn't settled.", "If the real crystal has a gap, even HSE06 may leave it too narrow or closed, since the structure was relaxed without one, which can move the bonds that set it.", "The undoped crystal's own electrons and holes change the coefficient by 10 μV/K or more up to 10²¹ per cm³ at 300 K, up to 10²¹ at 600 K and up to 10²¹ at 900 K, and the second set's often at heavier doping and lower temperature too. Those values, of which some even have their sign reversed, hang on the overlap, and on giving electrons and holes the same relaxation time.", "The undoped values hang on the overlap, and the coefficient above all on the assumption that electrons and holes have the same relaxation time. At 600 and 900 K the two sets disagree even in its sign, so the bands alone don't settle it."]}, "run_times": {"this_property": ["r²SCAN+SOC single point with band energies, 17 runs (17 atoms, 300 k-points): from 45 s (bands at 4 k-points) to 2.1 min (bands at 63 k-points) on 16 vCPUs, summing to 26 min.", "Gaussian-process model of a hybrid's correction to the bands, 5 runs: 2 to 3 s each on 4 vCPUs (AMD EPYC), summing to 11 s.", "HSE06+SOC single point with band energies, 9 runs (17 atoms, 20 k-points, bands at 6 k-points, light settings): 3.2 to 3.8 min each on 32 vCPUs (AMD EPYC), summing to 32 min.", "r²SCAN+SOC single point with band energies, 14 runs (17 atoms, 300 k-points): from 2.3 min to 6.3 min (both of those: bands at 61 k-points) on 16 vCPUs (Intel Xeon), summing to 54 min.", "BoltzTraP2, band interpolation and Boltzmann transport, 3 runs (17 atoms, 70 bands): from 2.5 min to 5.6 min (both of those: 1,469 irreducible k-points) on 4 vCPUs (AMD EPYC), summing to 12 min.", "BoltzTraP2, band interpolation and search for valleys (17 atoms, 70 bands, 616 irreducible k-points): 22 s on 4 vCPUs (Intel Xeon).", "Together these used 39 vCPU-hours."]}}